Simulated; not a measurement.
{"material": "amorphous As₁₈Se₈₂", "nominal_atomic_percent": {"As": 18.0, "Se": 82.0}, "how_its_cells_were_made": "A learned potential (a NEP) cooled 6 melts of about 100 atoms (starting temperature 1200 K) at 0.7 K/ps, under 0.3 GPa, and another, PET-MAD, annealed them. VASP, in r²SCAN+rVV10 without spin, then relaxed each glass's atoms and volume at 0 K. The melts were cooled under a load, which was chosen to bring six trial glasses near their measured densities. So fast a quench leaves more disorder than a real glass has, and the composition may really crystallise or unmix.", "cells": 6, "density": {"method": "The volume that VASP's r²SCAN+rVV10 gave after the learned potential's quench.", "known_error": "It was about 4% under the measured density in 32 chalcogenide glasses and films.", "g_per_cm3": 4.28}, "thermal_conductivity": {"method": "Calculated by the harmonic theory of Allen and Feldman, in r²SCAN+rVV10 without spin, by our plane-wave PAW DFT code. That relaxed each cell's atoms again at its volume, to 0.003 eV/Å, and found its force constants by perturbation theory, at 300 eV and Γ. They were interpolated to 4×4×4 wavevectors, with the long-ranged forces of the Born charges. Those forces are left out in cell 4, where the filled and empty levels at that k-point, which may be a defect's, lie within 0.5 eV, and the levels there are smeared by 0.05 eV. A mode's diffusivity sums its couplings to the others by the heat flux, and we gave that sum's delta function a Gaussian's standard deviation of 0.34 to 0.36 meV, which is four spacings of the lower half of the modes. The modes have Bose–Einstein statistics, and the structure is frozen at every temperature. Anharmonicity, the long free paths of sound waves, any electrons' heat and a film's interfaces are left out.", "known_error": "It usually reads low, and it failed its check on changes. For about 35 chalcogenide glasses and films at room temperature, it gave a median of about 0.75 of the measured value, and 0.6 to 1.15 for eight in ten. Most bulk selenides read about 0.7, as did Ge₂Sb₂Te₅, the best-measured film, while one laboratory's films and two Te-rich glasses mostly read high. It followed the changes among bulk Ge–Ga–Se glasses, but among like tellurides it did worse than assuming none. Other temperatures are unchecked, and many such glasses soften or crystallise below 600 K.", "numerical_tests": "In tests on about ten chalcogenide cells, another k-point moved the value at 300 K by up to 4%, and the recommended 500 eV by about 1% at most. Leaving out the Born charges' forces lowered it by 2 to 6%. VASP's force constants, with our own sum, gave 7% more in one cell. Twice the atoms moved GeSe₂'s by −1 ± 3%.", "cautions": ["Some of these results are doubtful; see the notes after them."], "at_300_k_w_per_m_k": 0.141, "its_standard_error_over_the_cells": 0.003, "by_cell_at_300_k_w_per_m_k": {"1": 0.132, "2": 0.135, "3": 0.148, "4": 0.135, "5": 0.15, "6": 0.148}, "thermal_diffusivity_at_300_k_mm2_per_s": 0.109, "by_temperature_w_per_m_k": {"100 K": 0.129, "150 K": 0.136, "200 K": 0.139, "250 K": 0.14, "300 K": 0.141, "400 K": 0.142, "500 K": 0.142, "600 K": 0.143}, "notes_on_the_results": {"cautions": ["In cell 1, some interpolated modes away from Γ are imaginary, and are left out."]}}, "minimum_thermal_conductivity": {"method": "Cahill and Pohl's formula, for comparison, with the speeds of sound from Voigt's averages of VASP's r²SCAN+rVV10 elastic constants. For those a learned potential proposed how the ions follow a strain.", "known_error": "It reads high. For about 35 chalcogenides, the value at 300 K was a median 1.3 times the measured one, and 1.1 to 2.1 for eight in ten. Such cells' Young's moduli average about 14% under the measured ones, so the speeds are probably a little low.", "longitudinal_and_transverse_speeds_km_per_s": [2.03, 1.07], "at_300_k_w_per_m_k": 0.24, "at_high_temperature_w_per_m_k": 0.24}, "thermodynamics": {"method": "Our harmonic sums over the same r²SCAN+rVV10 modes of our DFT code, at constant volume.", "known_error": "They weren't checked against measurements. They leave out anharmonicity, expansion, the glass transition and the configurational entropy.", "heat_capacity_j_per_g_k": {"100 K": 0.229, "150 K": 0.268, "200 K": 0.288, "250 K": 0.298, "300 K": 0.304, "400 K": 0.31, "500 K": 0.313, "600 K": 0.315}, "vibrational_entropy_at_300_k_j_per_k_and_mole_of_atoms": 43.8, "zero_point_energy_mev_per_atom": 24.9}, "vibrations": {"method": "Our sums over the same harmonic r²SCAN+rVV10 modes and Allen–Feldman diffusivities of our DFT code, with the cells pooled. A participation ratio is 1 where all atoms share a mode's energy equally.", "known_error": "They weren't checked against measurements. In four cells of various glasses, VASP's wavenumbers agreed within about 5 cm⁻¹ (root mean square). So small a cell describes the lowest band poorly, and overstates a localised mode's participation ratio.", "columns": ["per cent of the modes", "their mean diffusivity in mm²/s", "per cent of the conductivity at 300 K", "their mean participation ratio at Γ", "per cent of the infrared intensity at Γ, by the Born charges of cells 1, 2, 3, 5 and 6"], "by_wavenumber_per_cm": {"0 to 20": [3.9, 0.383, 14.4, 0.43, 0.3], "20 to 40": [11.1, 0.246, 26.4, 0.5, 1.4], "40 to 60": [12.1, 0.182, 21.2, 0.5, 2.5], "60 to 80": [10.7, 0.134, 13.7, 0.44, 3.8], "80 to 100": [9.4, 0.105, 9.4, 0.4, 5.4], "100 to 120": [8.7, 0.071, 5.9, 0.34, 6.1], "120 to 140": [6.2, 0.041, 2.4, 0.23, 4.0], "140 to 160": [1.7, 0.007, 0.1, 0.08, 0.5], "160 to 180": [0.3, 0.009, 0.0, 0.03, 2.4], "180 to 200": [0.8, 0.018, 0.1, 0.04, 5.0], "200 to 220": [5.6, 0.024, 1.2, 0.12, 23.8], "220 to 240": [8.5, 0.026, 2.0, 0.18, 22.5], "240 to 260": [10.1, 0.024, 2.0, 0.19, 12.4], "260 to 280": [8.9, 0.015, 1.1, 0.13, 8.0], "280 to 300": [1.6, 0.006, 0.1, 0.06, 1.2], "300 to 320": [0.2, 0.0, 0.0, 0.02, 0.8]}}, "dielectric_response": {"method": "Perturbation theory in r²SCAN+rVV10 by our DFT code, on one shifted k-point, with the ions' part from the harmonic modes at Γ. One soft mode can dominate that part in a cell, so these are medians over cells 1, 2, 3, 5 and 6.", "known_error": "These weren't checked against measurements, and defect levels in a quenched cell's gap can inflate them. In 99 chalcogenide cells the electronic constant was a median 6% above that of a method in VASP, and the static one 9%. In cells 1, 3 and 6, the program warned that the k-points may be too few for this response.", "electronic_dielectric_constant": 7.94, "static_dielectric_constant": 10.5, "mean_born_charges_e": {"As": 1.64, "Se": -0.36}}, "run_times": ["r²SCAN+rVV10 relaxation, perturbation theory with a field and Allen–Feldman sums in our DFT code, 5 runs (100 atoms): 999 to 1,403 s each on 16 vCPUs (AMD EPYC).", "r²SCAN+rVV10 relaxation, perturbation theory and Allen–Feldman sums in our DFT code (100 atoms): 1,003 s on 16 vCPUs (AMD EPYC)."]}